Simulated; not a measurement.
{"formula": "Rb3Pb2NiF9", "space_group": "P-3m1", "property": "orbital make-up of the electronic states", "method": {"name": "r²SCAN+U (U = 2.4 eV on Ni), with Löwdin's projections of the states", "program": "our DFT code", "known_error": "In our tests on eleven compounds of Cr to Ni, VASP's U, which acts on other orbitals than our DFT code's, gave the d states 1 to 9 points more of the valence edge, in one made the lowest empty state another band's, and moved the d states' centre up by up to 0.4 eV and the anion's p down by up to 0.6 in the five where those were compared, while another choice of orbitals often changes a share by 10 to 60% of itself."}, "notes": ["Our DFT code projects the states on free atoms' orbitals, made orthogonal by Löwdin's method, and our own script averages over energy, so counts and shares are approximate.", "A shell's centre is the mean energy of the middle 80% of its filled states, over all its element's atoms, and its marks are the means around their 10% and 90% points. Its count includes its share of the bonds, so a formally empty shell has one too.", "What a shell has below the lowest energy that is counted, as in the 2s bands of N, O and F, is left out, so its count can be short.", "Energies are from the valence-band top, and states are counted down to −12 eV, or −17 for Rb 4p and Pb 6s. A shell may have gaps between its marks, so its centre is a mean and needn't be a level. Weight in a distant band can pull a mark far out, and the centre too.", "The U lowers the filled states of the shell that it acts on and raises the empty ones, so these figures depend on its size.", "The shares of the highest filled and the lowest empty state are means over any states that are degenerate with them. Those within 0.3 eV can differ, since a flatter band nearby can outweigh that state.", "The rest of the states lies in shells that aren't named, such as most elements' outer s, or in no orbital, as between the atoms. Most metals' empty p shells aren't projected on, so their neighbours' counts and shares take in part of that weight.", "These states are calculated without spin–orbit coupling, which would split Pb 6p and Rb 4p.", "The remaining notes are on the crystal's structure and ground state.", "In our tests on five chlorides and bromides, the gap in r²SCAN with a U was up to 1.5 eV too narrow. We have tested no fluoride, whose gap may be several eV too narrow.", "With spin–orbit coupling a gap in r²SCAN+U is usually too narrow, so it needn't be nearer the real one than the gap without.", "r²SCAN+U can choose the wrong magnetic order, or give one to a crystal that really has none."], "caution": "The crystal's structure or ground state is in some doubt; see the notes after the results.", "values": {"filled_shells": {"Rb 4p": {"electrons_per_atom": 6.0, "centre_eV": -9.88, "lower_mark_eV": -10.0, "upper_mark_eV": -9.8}, "Pb 6s": {"electrons_per_atom": 1.8, "centre_eV": -5.14, "lower_mark_eV": -7.9, "upper_mark_eV": -0.5}, "Pb 6p": {"electrons_per_atom": 0.7, "centre_eV": -4.34, "lower_mark_eV": -6.7, "upper_mark_eV": -2.1}, "Ni 3d": {"electrons_per_atom": 8.1, "centre_eV": -2.19, "lower_mark_eV": -5.0, "upper_mark_eV": -0.9}, "F 2p": {"electrons_per_atom": 5.7, "centre_eV": -3.44, "lower_mark_eV": -5.0, "upper_mark_eV": -2.2}}, "shares_within_0.3_eV_of_the_valence_band_top_percent": {"F 2p": 55, "Pb 6s": 28, "Ni 3d": 13, "Pb 6p": 2, "the rest": 2}, "shares_within_0.3_eV_of_the_conduction_band_bottom_percent": {"Ni 3d": 60, "Pb 6p": 28, "F 2p": 5, "the rest": 7}, "shares_of_the_highest_filled_state_percent": {"F 2p": 57, "Pb 6s": 29, "Ni 3d": 11, "Pb 6p": 1, "the rest": 1}, "shares_of_the_lowest_empty_state_percent": {"Ni 3d": 45, "Pb 6p": 39, "F 2p": 4, "the rest": 11}}, "structure": {"cell": {"a": 6.408, "c": 7.836}, "sites": [["Rb", "1a", 0, 0, 0], ["Rb", "2d", "1/3", "2/3", 0.3377], ["Pb", "2d", "1/3", "2/3", 0.8101], ["Ni", "1b", 0, 0, 0.5], ["F", "3e", 0.5, 0, 0], ["F", "6i", 0.1478, 0.8522, 0.6488]], "relaxed_in": "r²SCAN+U (U = 2.4 eV on Ni)", "starting_structure": "a calculated one from the Alexandria database"}, "ground_state": {"method": "r²SCAN+U", "program": "our DFT code", "energy_above_hull_meV_per_atom": 42, "magnetic_order": "antiferromagnetic"}, "notes_on_the_results": {"notes": ["The highest energy at which Rb 4p holds most of the states is −9.71 eV, and the next band begins 1.45 eV above that.", "The remaining notes are on the crystal's structure and ground state.", "The ground state's band edges weren't searched for again with spin–orbit coupling, so its gap with that may be too wide."]}, "run_times": {"this_property": ["Our DFT code, r²SCAN+U single point with density of states (30 atoms, 48 k-points, 315-point k-mesh for the density of states, spin-polarised): 1.8 min on 16 vCPUs (AMD EPYC)."]}}